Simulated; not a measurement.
{"formula": "Bi2MnF11", "space_group": "C2/c", "property": "orbital make-up of the electronic states", "method": {"name": "r²SCAN+U (U = 1.7 eV on Mn), with Löwdin's projections of the states", "program": "our DFT code", "known_error": "In our tests on eleven compounds of Cr to Ni, VASP's U, which acts on other orbitals than our DFT code's, gave the d states 1 to 9 points more of the valence edge, in one made the lowest empty state another band's, and moved the d states' centre up by up to 0.4 eV and the anion's p down by up to 0.6 in the five where those were compared, while another choice of orbitals often changes a share by 10 to 60% of itself."}, "notes": ["Our DFT code projects the states on free atoms' orbitals, made orthogonal by Löwdin's method, and our own script averages over energy, so counts and shares are approximate.", "A shell's centre is the mean energy of the middle 80% of its filled states, over all its element's atoms, and its marks are the means around their 10% and 90% points. Its count includes its share of the bonds, so a formally empty shell has one too.", "What a shell has below the lowest energy that is counted, as in the 2s bands of N, O and F, is left out, so its count can be short.", "Energies are from the Fermi level, and states are counted down to −12 eV, or −17 for Bi 6s. A shell may have gaps between its marks, so its centre is a mean and needn't be a level. Weight in a distant band can pull a mark far out, and the centre too.", "The U lowers the filled states of the shell that it acts on and raises the empty ones, so these figures depend on its size.", "Densities of states are of both spins, and are converged to about 5%, except beside narrow peaks and in dips. Those at the Fermi level are averaged over about 0.1 eV, so beside a steep edge they take in its tail.", "The rest of the states lies in shells that aren't named, such as most elements' outer s, or in no orbital, as between the atoms. Most metals' empty p shells aren't projected on, so their neighbours' counts and shares take in part of that weight.", "These states are calculated without spin–orbit coupling, which would split Bi 6p.", "The remaining notes are on the crystal's structure and ground state.", "r²SCAN+U can choose the wrong magnetic order, or give one to a crystal that really has none."], "caution": "The crystal's structure or ground state is in some doubt; see the notes after the results.", "structure": {"cell": {"a": 14.522, "b": 8.127, "c": 8.819, "beta": 127.95}, "sites": [["Bi", "8f", 0.185, 0.0611, 0.2232], ["Mn", "4e", 0, 0.4274, 0.25], ["F", "4a", 0, 0, 0], ["F", "8f", 0.0689, 0.2627, 0.2011], ["F", "8f", 0.0658, 0.4224, 0.705], ["F", "8f", 0.1314, 0.4135, 0.4989], ["F", "8f", 0.1724, 0.0046, 0.9565], ["F", "8f", 0.2443, 0.1983, 0.7844]], "relaxed_in": "r²SCAN+U (U = 1.7 eV on Mn)", "starting_structure": "a calculated one from the Alexandria database"}, "values": {"filled_shells": {"Bi 6s": {"electrons_per_atom": 1.7, "centre_eV": -7.3, "lower_mark_eV": -9.9, "upper_mark_eV": -0.6}, "Bi 6p": {"electrons_per_atom": 0.9, "centre_eV": -4.51, "lower_mark_eV": -5.7, "upper_mark_eV": -2.3}, "Mn 3d": {"electrons_per_atom": 4.6, "centre_eV": -3.83, "lower_mark_eV": -5.3, "upper_mark_eV": -0.7}, "F 2p": {"electrons_per_atom": 5.6, "centre_eV": -2.65, "lower_mark_eV": -5.0, "upper_mark_eV": -1.1}}, "states_at_the_fermi_level_per_eV_per_atom": 0.12, "mean_states_per_eV_per_atom_in_ranges_from_the_fermi_level": {"−1.5 to 0 eV": 0.59, "−0.3 to 0 eV": 0.14, "0 to 0.3 eV": 0.1, "0 to 1.5 eV": 0.048}, "shares_at_the_fermi_level_percent": {"F 2p": 61, "Bi 6s": 31, "Bi 6p": 3, "Mn 3d": 3, "the rest": 3}, "states_at_the_fermi_level_per_eV_per_atom_of_its_element": {"Bi 6s": 0.25, "Bi 6p": 0.023, "Mn 3d": 0.042, "F 2p": 0.09}}, "ground_state": {"method": "r²SCAN+U", "program": "our DFT code", "energy_above_hull_meV_per_atom": 34, "magnetic_order": "ferromagnetic", "kind_of_order_is_decided_in_this_method": false}, "notes_on_the_results": {"notes": ["Within 1.5 eV of the Fermi level the density of states, per eV and atom and averaged over about 0.1 eV, is highest (1.51) at the lower end of that range. Within 1.5 eV of the Fermi level it is lowest (0.000) at the upper end of that range.", "The remaining notes are on the crystal's structure and ground state.", "The crystal's relaxation moved far from the starting structure.", "The magnetic order is undecided, since the lowest states are too close to rank with confidence.", "The electrons with a U may settle in several states, and this is the lowest that a search found in this cell.", "The ground state's Fermi level lies about 1.1 eV below a gap of about 1.7 eV, with 2 holes between them for every 28 atoms.", "The crystal comes out as a metal with its U, which suits insulators: a U favours moments, and an order of charges or orbitals that would open a gap can be missed."]}, "run_times": {"this_property": ["Our DFT code, r²SCAN+U single point with density of states (28 atoms, 6×6×6 k-mesh, 11×11×11 k-mesh for the density of states, spin-polarised): 5.7 min on 16 vCPUs (AMD EPYC)."]}}